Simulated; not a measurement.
{"formula": "ZrOSe", "space_group": "P4/nmm", "property": "Bader charges", "method": {"name": "r²SCAN, with Bader's analysis of the density", "program": "our DFT code", "known_error": "In our tests on over 100 crystals, our DFT code's and VASP's mean charges of an element differed by 0.01 e in the median, and by about 0.3 e at most, in perchlorates, where our DFT code's match a calculation with all the electrons."}, "notes": ["A Bader charge is not an oxidation state: in a salt it's usually smaller, and in an alloy it also counts how the atoms share the space.", "Our own script averages the atoms' charges, and gives any maximum of the density on a bond between two like atoms of a non-metal or metalloid to those atoms."], "caution": "The crystal's structure or ground state is in some doubt; see the notes after the results.", "values": {"mean_charges_e": {"Zr": 2.38, "O": -1.34, "Se": -1.04}, "mean_basin_volumes_Å3": {"Zr": 11.3, "O": 10.6, "Se": 23.2}}, "structure": {"origin_choice": 2, "cell": {"a": 3.673, "c": 6.682}, "sites": [["Zr", "2c", 0.25, 0.25, 0.1837], ["O", "2a", 0.75, 0.25, 0], ["Se", "2c", 0.25, 0.25, 0.6311]], "relaxed_in": "r²SCAN", "starting_structure": "a calculated one from the Alexandria database"}, "ground_state": {"method": "r²SCAN", "program": "our DFT code", "energy_above_hull_meV_per_atom": 58, "magnetic_order": "none"}, "notes_on_the_results": {"notes": ["The remaining notes are on the crystal's structure and ground state.", "Another structure of this formula, one from the Materials Project in space group P2_13, lies 25 meV per atom below the crystal.", "At its size, the gap in r²SCAN is typically 20 to 40% too narrow, by our tests, and can be under half the real one."]}, "run_times": {"this_property": ["Our DFT code, r²SCAN single point with Bader charges (6 atoms, 392 k-points): 6 s on 4 vCPUs (AMD EPYC)."]}}